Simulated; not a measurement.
{"formula": "Ca2CrAsO6", "space_group": "P2_1/m", "property": "effective masses", "method": {"name": "r²SCAN+U without spin–orbit coupling or phonons, as the bare bands' conductivity masses, averaged over each edge's carriers at 300 K", "program": "The DFT code and BoltzTraP2 26.3.1"}, "notes": ["A carrier's mass is the harmonic mean over directions.", "The distance to the next band is the least at one k-point, among the states within 0.1 eV of the edge.", "The moments are held in their order, which a real crystal may have lost at 300 K. Another order, even of nearly the same energy, can halve or double a heavy mass.", "These masses can depend strongly on the U, and with the same U two codes differed by a quarter in one of our tests. Real carriers in such a crystal may hop as small polarons, which are left out.", "Coordinates of k are in the reciprocal axes of the conventional cell.", "The remaining notes are on the crystal's structure and ground state.", "In our tests on oxides, the gap in r²SCAN with a U missed measured ones by 0.5 eV on average, and was about as often too wide as too narrow.", "r²SCAN+U can choose the wrong magnetic order, or give one to a crystal that really has none."], "caution": "Some of these results are doubtful; see the notes after them.", "values": {"electron_mass_mₑ": 1.0, "electron_masses_by_direction_mₑ": {"along a": 0.78, "along c": 0.82, "along b": 2.3}, "electron_density_of_states_mass_mₑ": 1.1, "effective_density_of_conduction_states_at_300_K_per_cm3": 3e+19, "conduction_bottom_at": "zone-boundary point k = (0.5, 0, −0.5)", "distance_to_the_next_conduction_band_of_its_spin_eV": 0.72, "hole_mass_mₑ": 5.1, "hole_masses_by_direction_mₑ": {"along b": 3.2, "at 6° from the normal to the ab plane": 4.7, "at 6° from a": 16}, "hole_density_of_states_mass_mₑ": 4.9, "effective_density_of_valence_states_at_300_K_per_cm3": 2.8e+20, "valence_top_at": "zone-boundary point k = (0, 0.5, 0)", "distance_to_the_next_valence_band_of_its_spin_eV": 0.03}, "structure": {"cell": {"a": 5.267, "b": 7.567, "c": 5.312, "beta": 90.02}, "sites": [["Ca", "2e", 0.0127, 0.25, 0.4541], ["Ca", "2e", 0.5003, 0.25, 0.9637], ["Cr", "2a", 0, 0, 0], ["As", "2d", 0.5, 0, 0.5], ["O", "2e", 0.5788, 0.25, 0.5156], ["O", "2e", 0.9373, 0.25, 0.0132], ["O", "4f", 0.2233, 0.0368, 0.6945], ["O", "4f", 0.3082, 0.0366, 0.2222]], "relaxed_in": "r²SCAN+U (U = 1 eV on Cr)", "starting_structure": "a guess, made by putting other elements into a known structure and scaling its cell"}, "ground_state": {"method": "r²SCAN+U", "program": "dft", "energy_above_hull_meV_per_atom": 108, "magnetic_order": "antiferromagnetic"}, "notes_on_the_results": {"notes": ["The gap of these bands, 1.71 eV, is well under HSE06's, 3.02, but HSE06 can overstate the gaps of such compounds, so either may be the nearer."], "on_the_method": {"known_error": "We have no test on magnets or on bands as narrow as its holes', whose masses depend strongly on the functional and the U, and whose real carriers often hop as small polarons."}}, "run_times": {"this_property": ["r²SCAN+U single point with band energies, 5 runs (20 atoms, 200 k-points, spin-polarised): from 37 s (bands at 122 k-points) to 53 s (bands at 320 k-points) on 16 vCPUs (AMD EPYC), summing to 4.0 min.", "BoltzTraP2, band interpolation and Boltzmann transport (20 atoms, 8 bands, 646 irreducible k-points): 13 s on 4 vCPUs (AMD EPYC).", "Together these used 64 vCPU-minutes."]}}